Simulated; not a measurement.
{"formula": "Ta5Si3", "space_group": "I4/mcm", "property": "dilute substitutional solute", "of": {"solute": "As"}, "method": {"name": "r²SCAN supercell, relaxed in a fixed cell and corrected for its strain", "program": "dft", "known_error": "In pure non-magnetic metals, plain r²SCAN missed 22 measured heats of solution by 0.13 eV on average and up to 0.5, 32 changes of volume by 0.6 Å³ and up to 3.8, with transition metals' the worst, and 18 bindings with a vacancy by 0.07 eV and up to 0.2, and all three heats at saturation were 0.3 to 0.7 eV too high; no compound was checked."}, "notes": ["One atom of As took the place of one of Si or Ta in a supercell of 80 atoms that repeats every 11.9 Å, and the atoms were relaxed in the fixed cell. Each of four unlike sites was calculated.", "No site between the atoms was calculated. Each relaxation kept its starting symmetry, so a lower form with less would have been missed. Zero-point motion and the entropy of vibrations are left out.", "An element's sites are numbered in the order in which the structure lists them.", "The values leave out spin–orbit coupling."], "caution": "The crystal's structure or ground state is in some doubt; see the notes after the results.", "structure": {"cell": {"a": 6.528, "c": 11.855}, "sites": [["Ta", "4c", 0, 0, 0], ["Ta", "16l", 0.1651, 0.6651, 0.1499], ["Si", "4a", 0, 0, 0.25], ["Si", "8h", 0.3704, 0.8704, 0]], "relaxed_in": "r²SCAN", "starting_structure": "a measured one from the Crystallography Open Database"}, "values": {"replaces": "Si", "site": ["Si", "4a", 0, 0, 0.25], "heat_of_solution_from_its_element_eV": -0.82, "chemical_potential_of_the_replaced_atom_for_that_heat_from_its_element_eV": -1.54, "heat_of_solution_at_saturation_eV": 0.34, "change_of_volume_Å3_per_solute_atom": 1.1}, "ground_state": {"method": "r²SCAN", "program": "dft", "energy_above_hull_meV_per_atom": 0, "magnetic_order": "none"}, "notes_on_the_results": {"notes": ["Its heat of solution on Si1 is −0.82 eV, counted from black As (space group Cmce, not its usual form), so dissolving it gives off heat. That is for the growth of the host that favours the solute most, with a chemical potential, counted from the element at 0 K, of −1.54 eV for Si, in equilibrium with solid Ta₂Si from the Materials Project. It would be −0.52 eV on Si2, 1.85 eV on Ta2 and 3.52 eV on Ta1, in the growth that favours each. So those differences aren't site preferences. In a growth in which the host is poorest in Si, the As prefers the site of Si1 to that of Ta2 by 3.47 eV. In a growth in which the host is poorest in Ta, the As prefers the site of Si1 to that of Ta2 by 1.36 eV. At saturation the heat on Si1 is 0.34 eV, with chemical potentials, counted from the elements at 0 K, of −1.15 eV for As and −1.53 eV for Si, in equilibrium with solid Ta₃As from the Materials Project and solid Ta₅As₄ from the Materials Project. The higher that is, the less dissolves.", "Relaxing moves the nearest atoms: 10 Ta by 0.03 Å outwards on average. By the cell's stress and the host's bulk modulus, each atom of As would swell the crystal by 1.1 Å³, or 7% of a mean atom's volume. No moment was put on the solute.", "The remaining notes are on the crystal's structure and ground state.", "Learned potentials relaxed some other structures of this formula and put them higher, and DFT didn't calculate them, so one may still be lower."]}, "run_times": {"this_property": ["Choice of a supercell: 4 s on 16 vCPUs (AMD EPYC).", "r²SCAN single point, 11 runs: from 13 s (16 atoms, 540 k-points) to 4.9 min (80 atoms, 108 k-points) on 16 vCPUs (AMD EPYC), summing to 23 min.", "r²SCAN relaxation in a fixed cell, 8 runs (80 atoms, 3×3×3 k-mesh): from 37 s (5 steps) to 3.3 min (7 steps) on 16 vCPUs (AMD EPYC), summing to 13 min.", "Together these used 9.7 vCPU-hours.", "Its runs, timed or not, include those on the perfect crystal, but not any shared ones behind its elements' energies and its competing phases."]}}